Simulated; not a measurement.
{"formula": "Er3Al2", "space_group": "P4_2/mnm", "property": "magnetic ground state among collinear orders", "method": {"name": "r²SCAN", "program": "our DFT code", "known_error": "On metals with no moment on V to Ni or in an f shell in our tests, it told rightly whether a magnet has a net moment or is an antiferromagnet in 4 of 7, gave moments to 7 of 18 that have no magnetic order, and made weak magnets' moments several times too large. Its competing phases and elements may have used one too. Put on one zero, their energies agreed within 0.13 meV per atom in nine of ten, but about one magnetic run in fifty ended in another state."}, "notes": ["The moments are spins alone, and a site's is that within a sphere whose radius is about 0.4 of its atom's shortest bond.", "A label such as Er3 counts that element's sites, in the structure's order.", "Er is calculated as trivalent, with its 4f electrons held in the core, so their moment and levels are left out. Its PAW file is pslibrary's, regenerated with an added f projector that was set by agreement with VASP."], "caution": "Some of these results are doubtful; see the notes after them.", "structure": {"cell": {"a": 8.119, "c": 7.536}, "sites": [["Er", "4d", 0, 0.5, 0.25], ["Er", "4f", 0.1515, 0.1515, 0], ["Er", "4g", 0.2986, 0.7014, 0], ["Al", "8j", 0.381, 0.381, 0.1976]], "relaxed_in": "r²SCAN", "starting_structure": "a calculated one from the Materials Project"}, "values": {"magnetic_order_without_4f_moments": "antiferromagnetic", "kind_of_order_is_decided_in_this_method": true, "net_moment_without_4f_moments_μB_per_formula_unit": 0.0, "site_moments_without_4f_moments_μB": {"Er3": [0.09, -0.09]}, "list_of_orders": [{"order": "the ground state's order", "energy_meV_per_magnetic_atom": -27}, {"order": "no moments", "energy_meV_per_magnetic_atom": 0}]}, "measured": ["The measured magnetic order is antiferromagnetic, by magnetisation measurements, on a levitation-melted sample (Barbara et al., Journal of Applied Physics, 1968). The calculation holds the 4f electrons of Er in the core, and so leaves out their moments.", "A real order can be non-collinear, or repeat over a longer distance than any of the few arrangements that are calculated."], "ground_state": {"method": "r²SCAN", "program": "our DFT code", "energy_above_hull_meV_per_atom": 12}, "notes_on_the_results": {"notes": ["By their coarse meshes of k-points, the list's energies can be several meV off.", "Its only moments lie outside the 4f shells of Er. The real crystal's order would be set by the 4f moments, which are left out.", "Learned potentials relaxed some other structures of this formula and put them higher, and DFT didn't calculate them, so one may still be lower.", "Spins are opposed in all of the Er3–Er3 pairs at 4.62 Å and in half at 5.59 Å. The spins form alternating (101) layers, 2.2 to 3.3 Å apart. Only some starts reach its moments, and DFT often gives such a metal moments that the real one lacks, so this one's may not be real.", "This is the lowest state found from nine collinear starts. The list's distances and energies, per magnetic atom, are from rougher runs with fewer k-points, on the structure relaxed from parallel spins. With the full k-points, and relaxed only where that promised a gain, this state lies 27 meV per magnetic atom below the state without moments. Relaxing this order promised next to no gain, so its structure is the one to which the parallel start relaxed. The atoms that count as magnetic here are 1/3 of the Er."]}}